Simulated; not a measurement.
{"formula": "Hf4MnCu", "space_group": "P4/mmm", "property": "electric field gradients and quadrupole couplings", "method": {"name": "r²SCAN", "program": "dft", "known_error": "In our tests on 74 crystals, none a known magnet or with a U, 83 quadrupole couplings lay typically 10% from the measured ones, but small ones can be far off, and in four salts with nearly degenerate d orbitals Fe's Mössbauer splittings were mostly 1.6 to 3 times too large."}, "notes": ["The gradients are for atoms at rest. Vzz is the tensor's principal value of largest size. A coupling is the size of eQVzz/h, for the isotope's tabulated quadrupole moment Q (Stone, IAEA, INDC(NDS)-0833, 2021). A site's number counts its element's sites in the structure's order.", "Spin–orbit coupling is left out, which can move the gradients at and beside Hf. In our tests it moved some heavy elements' by next to nothing, and Bi's in Bi₂Se₃ by over half.", "The gradients are those of the magnetic state, whose order, uneven filling of the orbitals or slight distortion can give a site a gradient or an asymmetry that the structure's symmetry forbids. Where it makes a site's atoms differ, the largest is given. An NQR line leaves out the hyperfine field of that order, which would split it.", "The remaining notes are on the crystal's structure and ground state.", "r²SCAN can give a metal moments that are too large, or that the real one lacks, and can choose the wrong order."], "caution": "Some of these results are doubtful; see the notes after them.", "structure": {"cell": {"a": 3.151, "c": 11.566}, "sites": [["Hf", "2g", 0, 0, 0.3498], ["Hf", "2h", 0.5, 0.5, 0.1657], ["Mn", "1a", 0, 0, 0], ["Cu", "1d", 0.5, 0.5, 0.5]], "relaxed_in": "r²SCAN", "starting_structure": "a calculated one from the Alexandria database"}, "values": {"sites": {"Hf1": {"Vzz_1e21_V_per_m2": 0.81, "asymmetry": 0.0, "isotope": "177Hf", "quadrupole_coupling_size_MHz": 65.7, "highest_NQR_line_MHz": 14.1}, "Hf2": {"Vzz_1e21_V_per_m2": -2.63, "asymmetry": 0.0, "isotope": "177Hf", "quadrupole_coupling_size_MHz": 215, "highest_NQR_line_MHz": 46.0}, "Mn": {"Vzz_1e21_V_per_m2": -0.58, "asymmetry": 0.0, "isotope": "55Mn", "quadrupole_coupling_size_MHz": 4.63, "highest_NQR_line_MHz": 1.39}, "Cu": {"Vzz_1e21_V_per_m2": -3.7, "asymmetry": 0.0, "Vzz_axis": "along c", "isotope": "63Cu", "quadrupole_coupling_size_MHz": 19.7, "highest_NQR_line_MHz": 9.84}}}, "ground_state": {"method": "r²SCAN", "program": "dft", "energy_above_hull_meV_per_atom": 52, "magnetic_order": "ferromagnetic"}, "notes_on_the_results": {"notes": ["By Löwdin's projections, Cu's d orbitals hold 9.65 electrons, and dxy + dx²−y² − (dxz + dyz)/2 − dz² is −0.02, with z along the axis of Vzz. These counts move charge from anions to cations, so they compare only between sites with like neighbours, and to about 0.03 electron. A positive imbalance makes Vzz more positive, but uneven p orbitals, which aren't counted, often outweigh it.", "At Hf1, Hf2 and Mn, a coarser mesh of k-points may change the gradient by up to a quarter, or by 0.04 × 10²¹ V/m² where it is small."]}, "run_times": {"this_property": ["r²SCAN single point with electric field gradients, 2 runs (6 atoms, spin-polarised): 30 s (1,568 k-points) and 75 s (3,240 k-points) on 16 vCPUs (AMD EPYC).", "r²SCAN single point (6 atoms, 968 k-points, spin-polarised): 3.6 min on 4 vCPUs (Intel Xeon).", "Together these used 42 vCPU-minutes."]}}